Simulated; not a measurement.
{"material": "amorphous Fe₅₄Co₂₃P₂₃", "nominal_atomic_percent": {"Co": 23.0, "Fe": 54.0, "P": 23.0}, "how_its_cells_were_made": "The learned potential PET-OMat-S 1.0 cooled 4 melts of about 100 atoms (starting temperature 1500 to 1700 K) at 16 to 19 K/ps, with its pressure corrected to DFT's, to 45% of their starting temperature, and then to 300 K in a few ps. VASP, in r²SCAN at one k-point, with collinear spin from a ferromagnetic start, then relaxed each glass's atoms and volume at 0 K. So fast a quench leaves more disorder than a real glass has, and the composition may really crystallise or unmix.", "cell": "Number 2 of 4. One cell's values scatter about the glass's.", "atoms_in_the_cell": {"Co": 23, "Fe": 54, "P": 23}, "structure": {"method": "A learned potential's quench, relaxed in r²SCAN by VASP.", "cubic_cell_side_angstrom": 10.496, "positions_angstrom": {"Co": [[3.91, 7.53, 5.58], [8.81, 3.46, 0.32], [3.96, 4.79, 6.33], [0.54, 3.28, 4.32], [8.33, 8.47, 1.5], [3.12, 3.58, 4.5], [5.25, 6.94, 10.23], [1.42, 5.76, 8.51], [7.17, 5.03, 10.08], [8.79, 3.93, 2.93], [9.21, 5.87, 1.18], [7.14, 0.22, 1.48], [1.41, 9.84, 6.36], [10.08, 3.07, 6.94], [3.8, 1.28, 9.59], [8.04, 3.24, 8.53], [4.09, 9.28, 9.91], [8.24, 3.17, 5.15], [9.07, 6.82, 7.18], [2.16, 7.73, 9.97], [1.57, 6.58, 1.82], [1.73, 1.61, 7.95], [4.0, 3.19, 0.71]], "Fe": [[6.55, 8.48, 5.89], [1.78, 3.97, 6.49], [10.49, 2.6, 1.97], [7.59, 1.07, 9.54], [7.97, 9.21, 7.8], [9.47, 5.11, 8.98], [5.63, 8.75, 1.67], [5.78, 2.63, 9.5], [1.76, 2.5, 0.02], [5.07, 5.55, 4.25], [8.52, 1.06, 7.29], [5.55, 5.25, 1.63], [0.46, 7.44, 5.87], [0.53, 0.46, 3.91], [2.56, 8.24, 7.66], [3.27, 3.7, 8.73], [9.75, 5.3, 5.0], [1.56, 10.08, 9.57], [5.92, 4.4, 7.73], [4.32, 1.45, 4.52], [2.92, 5.36, 0.13], [4.89, 9.66, 3.85], [7.48, 6.53, 3.15], [9.42, 9.66, 5.61], [1.98, 3.91, 2.18], [4.18, 9.99, 6.09], [3.94, 6.21, 8.3], [4.65, 0.93, 1.76], [10.07, 1.88, 9.38], [7.24, 5.63, 5.54], [6.79, 2.83, 1.38], [9.94, 7.15, 3.26], [2.4, 1.67, 2.85], [6.81, 8.9, 9.96], [6.66, 0.47, 5.62], [0.54, 4.47, 0.28], [6.97, 6.73, 8.26], [1.85, 5.8, 4.34], [5.73, 3.34, 5.36], [7.51, 9.23, 3.65], [3.6, 7.42, 3.16], [1.28, 8.49, 3.9], [8.68, 1.14, 3.39], [2.68, 9.41, 2.15], [0.2, 8.47, 0.93], [0.47, 0.34, 1.33], [1.96, 1.7, 5.55], [5.79, 0.18, 7.99], [4.86, 3.19, 2.92], [4.11, 2.19, 6.95], [8.71, 7.39, 9.73], [0.09, 8.29, 8.45], [5.09, 8.35, 7.94], [9.31, 9.95, 9.97]], "P": [[5.67, 7.65, 3.84], [2.24, 6.27, 6.56], [0.33, 6.61, 10.17], [8.5, 4.63, 6.96], [3.54, 5.25, 2.64], [2.67, 0.65, 0.79], [3.28, 10.44, 7.98], [6.54, 2.21, 7.24], [5.48, 6.39, 6.58], [3.66, 7.64, 0.99], [2.67, 10.25, 4.39], [0.92, 3.63, 8.62], [0.15, 5.0, 2.75], [6.3, 1.04, 3.34], [5.03, 4.77, 9.84], [10.4, 0.02, 7.87], [6.81, 4.3, 3.53], [7.12, 6.81, 0.87], [8.63, 7.47, 5.11], [8.89, 1.32, 0.92], [9.76, 1.57, 5.38], [5.66, 0.34, 10.37], [9.78, 9.46, 2.88]]}}, "density": {"method": "The volume that VASP's r²SCAN gave after the learned potential's quench.", "known_error": "Against 31 measured amorphous metals it was 3% high on average, and its root-mean-square error in a change was 9%.", "g_per_cm3": 7.3}}